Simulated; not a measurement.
{"formula": "PoO2", "space_group": "Fm-3m", "property": "point defect", "of": {"defect": "interstitial O"}, "method": {"name": "HSE06 supercell at one k-point, with the atoms held where r²SCAN left them after a search in PBEsol, and corrected for its size", "program": "VASP 6.6.1, with our DFT code for the band gap and the permittivities, and pydefect 0.10.1 for the correction", "known_error": "This sort of defect wasn't checked systematically, but donors' levels deeper than 0.1 eV were 0.3 eV from measured ones on average, and anion vacancies' 0.5 eV."}, "notes": ["Charges from +4 to −2 were calculated, in a supercell of 60 atoms whose images lie 10.2 Å apart. There, at one mean-value k-point, away from Γ, VASP relaxed 20 defect structures with PBEsol, and then, with r²SCAN, the best at each charge that the defect held. A relaxation stops, often at its first step in the second functional, once it is predicted to gain under 4 meV more in the first or 8 meV in the second, and that gain is counted. One that runs out of steps may have up to 50 meV left. The size correction (after Kumagai and Oba) uses a static permittivity of over 200.", "Only the nearest neighbours are listed, so longer bonds may be left out.", "In such a compound of Po, HSE06's gap may be too wide as well as too narrow, and the levels' depths err with it.", "The remaining notes are on the crystal's structure and ground state.", "A real form can lie above another if it is made at high pressure or temperature. DFT can also misrank two forms, as r²SCAN puts rutile above anatase, and hcp Co above bcc.", "Nearly all the compounds of Po from which the hull is built are copies of like elements' compounds, so a missing competing phase is likelier than usual.", "Without spin–orbit coupling, the gap in r²SCAN of a compound of Pb, Bi or Po can be far wider than the real one, as it is in PbTe and Bi₂Te₃.", "With spin–orbit coupling a gap in r²SCAN is usually too narrow, so it needn't be nearer the real one than the gap without."], "caution": "Some of these results are doubtful; see the notes after them.", "structure": {"cell": {"a": 5.453}, "sites": [["Po", "4a", 0, 0, 0], ["O", "8c", 0.25, 0.25, 0.25]], "relaxed_in": "r²SCAN", "starting_structure": "a measured one from the Crystallography Open Database"}, "values": {"host_band_gap_eV": 2.58, "stable_charges": [4, 2, 0, -2], "further_charges_may_be_stable": true, "transition_levels": [{"charges": "+4/+2", "above_valence_band_eV": 0.66, "below_conduction_band_eV": 1.92}, {"charges": "+2/0", "above_valence_band_eV": 0.69, "below_conduction_band_eV": 1.89}, {"charges": "0/-2", "above_valence_band_eV": 0.72, "below_conduction_band_eV": 1.86}]}, "ground_state": {"method": "r²SCAN", "program": "our DFT code", "energy_above_hull_meV_per_atom": 73, "magnetic_order": "none"}, "notes_on_the_results": {"notes": ["VASP then ran HSE06 on eight of the defect's structures and on the perfect cell, with the atoms held. Those are the states that were stable in r²SCAN or might become so, and the hybrid hasn't tested any other charge. The valence-band top is the perfect cell's highest level, moved by r²SCAN's step from its k-point to the true top, and the gap of 2.6 eV is HSE06's by our DFT code. These values leave out spin–orbit coupling, which narrows the ground state's gap by 0.62 eV.", "As the Fermi level rises through the gap, the defect's charge goes from +4 to +2, then 0, then −2. (+4/+2) lies 0.66 eV above the valence-band top and 1.92 eV below the conduction-band bottom. It takes more than one electron at once (negative U), and there the charge +3 lies 0.15 eV higher. (+2/0) lies 0.69 eV above the valence-band top and 1.89 eV below the conduction-band bottom. It takes more than one electron at once, but there the charge +1 lies 0.06 eV higher, so near that a negative U isn't shown. (0/−2) lies 0.72 eV above the valence-band top and 1.86 eV below the conduction-band bottom. It takes more than one electron at once (negative U), and there the charge −1 lies 0.57 eV higher.", "Counting from the valence-band top, the study from r²SCAN's energies, in the same gap, has (+4/−2) at 0.72 eV.", "At a charge of −2, it has 3 Po at 2.18 to 2.35 Å and 7 O at 2.35 to 2.60 Å. At a charge of 0, it has 1 O at 1.43 Å, and 2 O atoms have moved 0.6 to 0.8 Å away from it. At a charge of +2, it has 1 O at 1.41 Å, and one O atom has moved 1.0 Å away from it. At a charge of +4, it has 1 O at 1.38 Å, and one O atom has moved 1.0 Å away from it.", "At a charge of +3, HSE06 leaves a force of 0.9 eV/Å, net of any in the perfect cell, on an atom of a localised state that misses being stable by 0.15 eV, so that state might gain up to some tenths of an eV by relaxing.", "The remaining notes are on the crystal's structure and ground state.", "Its volume ends 9% smaller than in the measured structure from which it began, which is beyond the usual error.", "The crystal lies 73 meV per atom above another structure of this formula, one built by analogy with a form of TeO₂, in space group Pbca."]}, "run_times": {"this_property": ["Our DFT code, r²SCAN single point (3 atoms, 6×6×6 k-mesh): 2 s on 4 vCPUs (AMD EPYC).", "Our DFT code, HSE06 single point with band energies (3 atoms, 6×6×6 k-mesh, bands at 2 k-points): 9 s on 16 vCPUs (AMD EPYC).", "Our DFT code, r²SCAN single point with band energies (3 atoms, 432 k-points, bands at 4 k-points): 2 s on 4 vCPUs (AMD EPYC).", "Our DFT code, r²SCAN DFPT Γ-point phonons, permittivity and Born charges with their ground state (3 atoms, 6×6×6 k-mesh, 6×6×6 k-mesh for the field's response in a reduced basis, 10×10×10 k-mesh for the sum of the electric susceptibility): 22 s on 4 vCPUs (Intel Xeon 6975P-C).", "Our DFT code, r²SCAN DFPT Γ-point phonons with their ground state (3 atoms, 1,024 k-points): 1.9 min on 4 vCPUs (AMD EPYC 7R43).", "pydefect, finite-size charge corrections, 38 runs: 1 to 3 s each on 4 vCPUs (AMD EPYC), summing to 82 s.", "Its runs, timed or not, include those on the perfect crystal, and the semilocal search for the defect's structures."]}}